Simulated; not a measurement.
{"material": "amorphous Si₀.₈Al₀.₂O₁.₆₃N₀.₁₈ on GaN", "family": "amorphous insulators on GaN and silicon carbide", "design": {"channel": "GaN", "host": "Si", "guest": "Al", "share": 0.2, "nitrogen": 0.1}, "what": "one periodic stack of amorphous Si₀.₈Al₀.₂O₁.₆₃N₀.₁₈ and GaN(0001), with two interfaces", "formula": "Al9Ga120H18N129O81Si36", "method": "Quenched from the melt with the learned potential PET-MAD, and partly relaxed in r²SCAN with the channel's inner planes held. The barriers use this stack's line-up, HSE06 edges for the channel, and dielectric-dependent PBE0 edges for the vibrating glass. The channel is two mirrored halves, whose backs are capped with hydrogen and face each other across a gap.", "check_against_measurements": {"summary": "Barriers for holes were compared with 18 photoemission values from three groups, mostly of simple oxides on GaN. A change of insulator within one group's values was 0.63 eV off, against 1.03 eV for predicting no change, but among the metal oxides alone it was hardly better than predicting no change. Barriers for electrons failed the same check (1.6 eV off, no better than no change), and oxynitrides, the interface's own dipole and the other properties are unchecked.", "properties": {"barrier for holes": {"bar": "missed, with an error in a change of 0.63 eV, where 0.5 was allowed and predicting no change gives 1.03", "least_change_taken_as_resolved": "0.65 eV"}}, "failed": {"barrier for electrons": "an error in a change of 1.63 eV, against a bar of 0.50 and 1.60 for predicting no change"}}, "known_limit": "Against 12 measured cases on GaN and SiC, ten of this method's conduction edges were within about 0.8 eV, as often high as low. MgO's was about 3 eV too low, and that of an oxide of Al and Ti 1.5 eV too high. So a change in the barrier for electrons between insulators was no better than predicting none.", "caveats": ["By our own rule, a cell is partly crystallised if its cations' strongest Bragg peak is over half a perfect crystal's. Glassy ones have 0.15 to 0.4 of it, and some lie between.", "The hybrid's gaps of these glasses can miss those of real films by about 2 eV either way. Silica's is 9.9 eV against a measured 8.9 (Afanas'ev and Stesmans, 2000), and MgO's barriers on GaN are 2.3 eV for holes and 0.1 for electrons, against a measured 1.2 and 2.8 (Supardan and colleagues, 2019)."], "against_photoemission": "This very pair wasn't compared. In the check's SiO₂ on GaN, the barrier for holes is within 0.1 eV of the median of 2 series of measurements (whose values span 1.2 eV). Nitrogen moves the valence edge, and this design may miss by another amount.", "quench_ps": 13.8, "partly_crystallised": false, "strongest_bragg_peak_of_the_cations": 0.221, "barriers_ev": {"electrons": 3.847, "holes": 1.224}, "r2scan_gap_at_one_k_point_ev": 1.227, "largest_force_left_ev_angstrom": 0.087, "structure_from_learned_potential": {"lattice_angstrom": [[9.567, 5.524, 0.0], [-9.567, 5.524, 0.0], [0.0, 0.0, 46.956]], "sites_fractional": [["Ga", 0.9974, 0.505, 0.5973], ["Ga", 0.1623, 0.8483, 0.5988], ["Ga", 0.9949, 0.0083, 0.594], ["Ga", 0.1671, 0.3412, 0.5975], ["Ga", 0.3371, 0.6868, 0.5975], ["Ga", 0.3361, 0.1732, 0.5946], ["Ga", 0.5092, 0.5087, 0.6011], ["Ga", 0.67, 0.8454, 0.5949], ["Ga", 0.4897, 0.9964, 0.5936], ["Ga", 0.6646, 0.3424, 0.5994], ["Ga", 0.8369, 0.6775, 0.5976], ["Ga", 0.8348, 0.1777, 0.5941], ["N", 0.1656, 0.6775, 0.586], ["N", 0.3293, 0.0037, 0.5817], ["N", 0.1683, 0.1757, 0.5838], ["N", 0.3404, 0.5136, 0.5873], ["N", 0.5037, 0.8363, 0.5807], ["N", 0.5028, 0.3437, 0.5839], ["N", 0.6683, 0.6762, 0.585], ["N", 0.829, 0.0108, 0.5808], ["N", 0.6605, 0.1718, 0.5855], ["N", 0.8312, 0.5055, 0.5847], ["N", 0.9984, 0.8414, 0.5817], ["N", 0.0018, 0.3417, 0.5823], ["Ga", 0.1665, 0.6685, 0.5429], ["Ga", 0.3315, 0.9994, 0.5411], ["Ga", 0.1668, 0.1678, 0.5419], ["Ga", 0.3356, 0.5023, 0.5435], ["Ga", 0.5006, 0.8328, 0.5404], ["Ga", 0.5014, 0.3355, 0.5423], ["Ga", 0.6669, 0.6674, 0.5428], ["Ga", 0.8326, 0.0007, 0.5404], ["Ga", 0.6658, 0.1679, 0.5423], ["Ga", 0.8329, 0.5007, 0.5427], ["Ga", 1.0, 0.8335, 0.5415], ["Ga", 0.0009, 0.3346, 0.5414], ["N", 0.0, 0.5, 0.5286], ["N", 0.1667, 0.8333, 0.5286], ["N", 0.0, 0.0, 0.5286], ["N", 0.1667, 0.3333, 0.5286], ["N", 0.3333, 0.6667, 0.5286], ["N", 0.3333, 0.1667, 0.5286], ["N", 0.5, 0.5, 0.5286], ["N", 0.6667, 0.8333, 0.5286], ["N", 0.5, 0.0, 0.5286], ["N", 0.6667, 0.3333, 0.5286], ["N", 0.8333, 0.6667, 0.5286], ["N", 0.8333, 0.1667, 0.5286], ["Ga", 0.0, 0.5, 0.4869], ["Ga", 0.1667, 0.8333, 0.4869], ["Ga", 0.0, 0.0, 0.4869], ["Ga", 0.1667, 0.3333, 0.4869], ["Ga", 0.3333, 0.6667, 0.4869], ["Ga", 0.3333, 0.1667, 0.4869], ["Ga", 0.5, 0.5, 0.4869], ["Ga", 0.6667, 0.8333, 0.4869], ["Ga", 0.5, 0.0, 0.4869], ["Ga", 0.6667, 0.3333, 0.4869], ["Ga", 0.8333, 0.6667, 0.4869], ["Ga", 0.8333, 0.1667, 0.4869], ["N", 0.1667, 0.6667, 0.4733], ["N", 0.3333, 1.0, 0.4733], ["N", 0.1667, 0.1667, 0.4733], ["N", 0.3333, 0.5, 0.4733], ["N", 0.5, 0.8333, 0.4733], ["N", 0.5, 0.3333, 0.4733], ["N", 0.6667, 0.6667, 0.4733], ["N", 0.8333, 1.0, 0.4733], ["N", 0.6667, 0.1667, 0.4733], ["N", 0.8333, 0.5, 0.4733], ["N", 0.0, 0.8333, 0.4733], ["N", 1.0, 0.3333, 0.4733], ["Ga", 0.1667, 0.6667, 0.4316], ["Ga", 0.3333, 1.0, 0.4316], ["Ga", 0.1667, 0.1667, 0.4316], ["Ga", 0.3333, 0.5, 0.4316], ["Ga", 0.5, 0.8333, 0.4316], ["Ga", 0.5, 0.3333, 0.4316], ["Ga", 0.6667, 0.6667, 0.4316], ["Ga", 0.8333, 1.0, 0.4316], ["Ga", 0.6667, 0.1667, 0.4316], ["Ga", 0.8333, 0.5, 0.4316], ["Ga", 0.0, 0.8333, 0.4316], ["Ga", 1.0, 0.3333, 0.4316], ["N", 0.0, 0.5, 0.418], ["N", 0.1667, 0.8333, 0.418], ["N", 0.0, 0.0, 0.418], ["N", 0.1667, 0.3333, 0.418], ["N", 0.3333, 0.6667, 0.418], ["N", 0.3333, 0.1667, 0.418], ["N", 0.5, 0.5, 0.418], ["N", 0.6667, 0.8333, 0.418], ["N", 0.5, 0.0, 0.418], ["N", 0.6667, 0.3333, 0.418], ["N", 0.8333, 0.6667, 0.418], ["N", 0.8333, 0.1667, 0.418], ["Ga", 0.0, 0.5, 0.3763], ["Ga", 0.1667, 0.8333, 0.3763], ["Ga", 0.0, 0.0, 0.3763], ["Ga", 0.1667, 0.3333, 0.3763], ["Ga", 0.3333, 0.6667, 0.3763], ["Ga", 0.3333, 0.1667, 0.3763], ["Ga", 0.5, 0.5, 0.3763], ["Ga", 0.6667, 0.8333, 0.3763], ["Ga", 0.5, 0.0, 0.3763], ["Ga", 0.6667, 0.3333, 0.3763], ["Ga", 0.8333, 0.6667, 0.3763], ["Ga", 0.8333, 0.1667, 0.3763], ["N", 0.1667, 0.6667, 0.3627], ["N", 0.3333, 1.0, 0.3627], ["N", 0.1667, 0.1667, 0.3627], ["N", 0.3333, 0.5, 0.3627], ["N", 0.5, 0.8333, 0.3627], ["N", 0.5, 0.3333, 0.3627], ["N", 0.6667, 0.6667, 0.3627], ["N", 0.8333, 1.0, 0.3627], ["N", 0.6667, 0.1667, 0.3627], ["N", 0.8333, 0.5, 0.3627], ["N", 0.0, 0.8333, 0.3627], ["N", 1.0, 0.3333, 0.3627], ["H", 0.3333, 1.0, 0.3409], ["H", 0.1667, 0.1667, 0.3409], ["H", 0.3333, 0.5, 0.3409], ["H", 0.5, 0.8333, 0.3409], ["H", 0.6667, 0.6667, 0.3409], ["H", 0.6667, 0.1667, 0.3409], ["H", 0.8333, 0.5, 0.3409], ["H", 0.0, 0.8333, 0.3409], ["H", 1.0, 0.3333, 0.3409], ["Ga", 0.9989, 0.4906, 0.002], ["Ga", 0.1733, 0.8274, 0.0036], ["Ga", 0.0005, 0.9945, 0.9995], ["Ga", 0.1594, 0.3164, 0.0012], ["Ga", 0.3345, 0.6507, 0.0004], ["Ga", 0.3401, 0.1682, 0.9967], ["Ga", 0.5052, 0.4988, 0.0012], ["Ga", 0.6748, 0.8491, 0.0006], ["Ga", 0.5041, 0.9863, 0.9974], ["Ga", 0.6735, 0.3373, 0.9969], ["Ga", 0.8417, 0.6647, 0.0001], ["Ga", 0.8202, 0.151, 0.0019], ["N", 0.1705, 0.6599, 0.014], ["N", 0.3395, 0.9985, 0.0111], ["N", 0.1706, 0.1545, 0.014], ["N", 0.3296, 0.4846, 0.0144], ["N", 0.497, 0.8206, 0.0144], ["N", 0.5051, 0.332, 0.0127], ["N", 0.6761, 0.6742, 0.0114], ["N", 0.8437, 0.9998, 0.0162], ["N", 0.6605, 0.1676, 0.0133], ["N", 0.8359, 0.4999, 0.0145], ["N", 0.0075, 0.8302, 0.0136], ["N", 0.9936, 0.3209, 0.0136], ["Ga", 0.1675, 0.6655, 0.0558], ["Ga", 0.3358, 0.0019, 0.0544], ["Ga", 0.1676, 0.1644, 0.0551], ["Ga", 0.3327, 0.4979, 0.0556], ["Ga", 0.4997, 0.8324, 0.0554], ["Ga", 0.5009, 0.3323, 0.0544], ["Ga", 0.6684, 0.6685, 0.0546], ["Ga", 0.8349, 0.0002, 0.0565], ["Ga", 0.6653, 0.1676, 0.0547], ["Ga", 0.8325, 0.4993, 0.0554], ["Ga", 0.0005, 0.8334, 0.0555], ["Ga", 0.999, 0.331, 0.0554], ["N", 0.0, 0.5, 0.0689], ["N", 0.1667, 0.8333, 0.0689], ["N", 0.0, 0.0, 0.0689], ["N", 0.1667, 0.3333, 0.0689], ["N", 0.3333, 0.6667, 0.0689], ["N", 0.3333, 0.1667, 0.0689], ["N", 0.5, 0.5, 0.0689], ["N", 0.6667, 0.8333, 0.0689], ["N", 0.5, 0.0, 0.0689], ["N", 0.6667, 0.3333, 0.0689], ["N", 0.8333, 0.6667, 0.0689], ["N", 0.8333, 0.1667, 0.0689], ["Ga", 0.0, 0.5, 0.1106], ["Ga", 0.1667, 0.8333, 0.1106], ["Ga", 0.0, 0.0, 0.1106], ["Ga", 0.1667, 0.3333, 0.1106], ["Ga", 0.3333, 0.6667, 0.1106], ["Ga", 0.3333, 0.1667, 0.1106], ["Ga", 0.5, 0.5, 0.1106], ["Ga", 0.6667, 0.8333, 0.1106], ["Ga", 0.5, 0.0, 0.1106], ["Ga", 0.6667, 0.3333, 0.1106], ["Ga", 0.8333, 0.6667, 0.1106], ["Ga", 0.8333, 0.1667, 0.1106], ["N", 0.1667, 0.6667, 0.1243], ["N", 0.3333, 1.0, 0.1243], ["N", 0.1667, 0.1667, 0.1243], ["N", 0.3333, 0.5, 0.1243], ["N", 0.5, 0.8333, 0.1243], ["N", 0.5, 0.3333, 0.1243], ["N", 0.6667, 0.6667, 0.1243], ["N", 0.8333, 1.0, 0.1243], ["N", 0.6667, 0.1667, 0.1243], ["N", 0.8333, 0.5, 0.1243], ["N", 0.0, 0.8333, 0.1243], ["N", 1.0, 0.3333, 0.1243], ["Ga", 0.1667, 0.6667, 0.1659], ["Ga", 0.3333, 1.0, 0.1659], ["Ga", 0.1667, 0.1667, 0.1659], ["Ga", 0.3333, 0.5, 0.1659], ["Ga", 0.5, 0.8333, 0.1659], ["Ga", 0.5, 0.3333, 0.1659], ["Ga", 0.6667, 0.6667, 0.1659], ["Ga", 0.8333, 1.0, 0.1659], ["Ga", 0.6667, 0.1667, 0.1659], ["Ga", 0.8333, 0.5, 0.1659], ["Ga", 0.0, 0.8333, 0.1659], ["Ga", 1.0, 0.3333, 0.1659], ["N", 0.0, 0.5, 0.1796], ["N", 0.1667, 0.8333, 0.1796], ["N", 0.0, 0.0, 0.1796], ["N", 0.1667, 0.3333, 0.1796], ["N", 0.3333, 0.6667, 0.1796], ["N", 0.3333, 0.1667, 0.1796], ["N", 0.5, 0.5, 0.1796], ["N", 0.6667, 0.8333, 0.1796], ["N", 0.5, 0.0, 0.1796], ["N", 0.6667, 0.3333, 0.1796], ["N", 0.8333, 0.6667, 0.1796], ["N", 0.8333, 0.1667, 0.1796], ["Ga", 0.0, 0.5, 0.2212], ["Ga", 0.1667, 0.8333, 0.2212], ["Ga", 0.0, 0.0, 0.2212], ["Ga", 0.1667, 0.3333, 0.2212], ["Ga", 0.3333, 0.6667, 0.2212], ["Ga", 0.3333, 0.1667, 0.2212], ["Ga", 0.5, 0.5, 0.2212], ["Ga", 0.6667, 0.8333, 0.2212], ["Ga", 0.5, 0.0, 0.2212], ["Ga", 0.6667, 0.3333, 0.2212], ["Ga", 0.8333, 0.6667, 0.2212], ["Ga", 0.8333, 0.1667, 0.2212], ["N", 0.1667, 0.6667, 0.2349], ["N", 0.3333, 1.0, 0.2349], ["N", 0.1667, 0.1667, 0.2349], ["N", 0.3333, 0.5, 0.2349], ["N", 0.5, 0.8333, 0.2349], ["N", 0.5, 0.3333, 0.2349], ["N", 0.6667, 0.6667, 0.2349], ["N", 0.8333, 1.0, 0.2349], ["N", 0.6667, 0.1667, 0.2349], ["N", 0.8333, 0.5, 0.2349], ["N", 0.0, 0.8333, 0.2349], ["N", 1.0, 0.3333, 0.2349], ["H", 0.3333, 1.0, 0.2566], ["H", 0.1667, 0.1667, 0.2566], ["H", 0.3333, 0.5, 0.2566], ["H", 0.5, 0.8333, 0.2566], ["H", 0.6667, 0.6667, 0.2566], ["H", 0.6667, 0.1667, 0.2566], ["H", 0.8333, 0.5, 0.2566], ["H", 0.0, 0.8333, 0.2566], ["H", 1.0, 0.3333, 0.2566], ["O", 0.8711, 0.7082, 0.6354], ["O", 0.573, 0.052, 0.7679], ["O", 0.7048, 0.3331, 0.7775], ["O", 0.7507, 0.5482, 0.6841], ["O", 0.972, 0.461, 0.8586], ["N", 0.1409, 0.9059, 0.6363], ["Al", 0.3331, 0.4471, 0.8907], ["O", 0.3459, 0.0378, 0.8351], ["O", 0.9939, 0.4852, 0.9637], ["O", 0.0442, 0.8719, 0.9189], ["O", 0.4249, 0.8973, 0.9601], ["Si", 0.2831, 0.6814, 0.8787], ["O", 0.8353, 0.1722, 0.6349], ["O", 0.7398, 0.7945, 0.7797], ["O", 0.6531, 0.0432, 0.7172], ["O", 0.7586, 0.6244, 0.7389], ["O", 0.1729, 0.1411, 0.8248], ["O", 0.3257, 0.0546, 0.9079], ["O", 0.5118, 0.5197, 0.9627], ["Si", 0.5161, 0.9794, 0.7377], ["O", 0.8153, 0.2905, 0.6895], ["Si", 0.2653, 0.0479, 0.6524], ["O", 0.1464, 0.7444, 0.7631], ["O", 0.3762, 0.1672, 0.6324], ["N", 0.9349, 0.9827, 0.6316], ["O", 0.0582, 0.2985, 0.8301], ["O", 0.6211, 0.5229, 0.7857], ["N", 0.2216, 0.5008, 0.8735], ["O", 0.9108, 0.686, 0.9595], ["Si", 0.5304, 0.354, 0.8787], ["Al", 0.0878, 0.9373, 0.7059], ["O", 0.5041, 0.3295, 0.6812], ["Si", 0.7653, 0.8518, 0.8128], ["O", 0.7706, 0.7323, 0.8317], ["Si", 0.8438, 0.6029, 0.7137], ["Al", 0.1713, 0.8867, 0.7813], ["O", 0.7562, 0.2813, 0.8961], ["Si", 0.1148, 0.4578, 0.6507], ["O", 0.7631, 0.4896, 0.824], ["O", 0.6878, 0.0083, 0.9762], ["Si", 0.3078, 0.6881, 0.6839], ["Si", 0.3585, 0.2473, 0.6989], ["O", 0.2911, 0.3906, 0.9278], ["O", 0.3269, 0.0477, 0.7781], ["Si", 0.9557, 0.1966, 0.7567], ["O", 0.1147, 0.2401, 0.965], ["Si", 0.2159, 0.2281, 0.9424], ["N", 0.2533, 0.0769, 0.6859], ["Si", 0.9998, 0.6083, 0.945], ["O", 0.5482, 0.3247, 0.913], ["Si", 0.3146, 0.7515, 0.9448], ["O", 0.8848, 0.0549, 0.7363], ["Si", 0.6618, 0.6427, 0.7628], ["O", 0.901, 0.009, 0.8158], ["O", 0.6239, 0.1445, 0.8179], ["O", 0.2585, 0.6134, 0.6519], ["Si", 0.6288, 0.4456, 0.6616], ["O", 0.7687, 0.745, 0.9219], ["O", 0.5001, 0.2895, 0.8116], ["O", 0.5591, 0.1261, 0.9379], ["O", 0.3875, 0.2405, 0.7328], ["O", 0.6758, 0.0409, 0.868], ["Si", 0.1853, 0.0077, 0.8358], ["O", 0.5713, 0.5107, 0.6379], ["Al", 0.5035, 0.7118, 0.7256], ["O", 0.581, 0.0817, 0.6563], ["Si", 0.0461, 0.1615, 0.8136], ["Si", 0.5257, 0.9218, 0.6507], ["O", 0.1527, 0.7069, 0.875], ["O", 0.9943, 0.7559, 0.7141], ["O", 0.1616, 0.7423, 0.9503], ["Si", 0.9439, 0.3837, 0.7099], ["O", 0.4829, 0.594, 0.9113], ["O", 0.5493, 0.2386, 0.8622], ["Si", 0.1623, 0.0088, 0.9018], ["O", 0.3419, 0.589, 0.7052], ["O", 0.0826, 0.4283, 0.6849], ["O", 0.9632, 0.8993, 0.68], ["O", 0.4064, 0.8726, 0.626], ["Si", 0.7707, 0.6026, 0.847], ["O", 0.1515, 0.3497, 0.6359], ["Si", 0.7598, 0.9838, 0.7128], ["O", 0.9131, 0.6647, 0.8642], ["Si", 0.4058, 0.5425, 0.9443], ["O", 0.7097, 0.3841, 0.9599], ["O", 0.9914, 0.4709, 0.6357], ["O", 0.5152, 0.6018, 0.7487], ["Si", 0.0528, 0.3723, 0.8605], ["O", 0.3796, 0.339, 0.8746], ["O", 0.4218, 0.7874, 0.86], ["Al", 0.1967, 0.4083, 0.7115], ["O", 0.2041, 0.7247, 0.6992], ["Al", 0.744, 0.3734, 0.9244], ["O", 0.6735, 0.8171, 0.7121], ["O", 0.4425, 0.8144, 0.7392], ["Al", 0.0961, 0.6851, 0.7296], ["N", 0.9314, 0.5166, 0.7222], ["O", 0.6344, 0.8642, 0.8255], ["O", 0.587, 0.8275, 0.9339], ["Si", 0.649, 0.4089, 0.7993], ["O", 0.8368, 0.1967, 0.7773], ["N", 0.3385, 0.1885, 0.9557], ["Si", 0.9877, 0.5886, 0.8793], ["O", 0.3322, 0.7362, 0.9112], ["O", 0.4056, 0.0225, 0.7259], ["O", 0.954, 0.2329, 0.8795], ["Al", 0.6207, 0.9999, 0.9412], ["Si", 0.6339, 0.7535, 0.9114], ["O", 0.6903, 0.3573, 0.641], ["O", 0.1423, 0.1364, 0.9141], ["Si", 0.6878, 0.1815, 0.7856], ["Si", 0.8283, 0.0266, 0.6477], ["O", 0.1545, 0.9918, 0.7401], ["Si", 0.4421, 0.1661, 0.9307], ["O", 0.098, 0.8809, 0.8137], ["N", 0.3246, 0.6178, 0.9603], ["O", 0.7722, 0.078, 0.9201], ["Si", 0.5939, 0.8786, 0.8581], ["O", 0.1306, 0.9799, 0.8685], ["O", 0.8265, 0.043, 0.681], ["O", 0.4621, 0.8197, 0.6773], ["O", 0.6517, 0.7989, 0.8787], ["O", 0.66, 0.9053, 0.6362], ["Si", 0.3256, 0.0839, 0.7454], ["Si", 0.5006, 0.1688, 0.8313], ["Si", 0.9719, 0.8639, 0.6476], ["O", 0.0674, 0.1971, 0.7792], ["N", 0.0331, 0.3326, 0.7328], ["O", 0.9231, 0.9271, 0.9636], ["O", 0.6439, 0.5138, 0.8699], ["Si", 0.7905, 0.159, 0.891], ["Al", 0.739, 0.2381, 0.6574], ["O", 0.2663, 0.3202, 0.696], ["Si", 0.9119, 0.8174, 0.9402], ["N", 0.9252, 0.545, 0.9134]]}, "structure_after_r2scan": {"lattice_angstrom": [[9.567, 5.524, 0.0], [-9.567, 5.524, 0.0], [0.0, 0.0, 46.956]], "sites_fractional": [["Ga", 0.9957, 0.5034, 0.5976], ["Ga", 0.161, 0.8462, 0.5995], ["Ga", 0.9933, 0.0061, 0.5953], ["Ga", 0.1656, 0.3405, 0.5983], ["Ga", 0.3366, 0.6871, 0.5981], ["Ga", 0.3344, 0.1718, 0.5956], ["Ga", 0.5071, 0.5061, 0.6016], ["Ga", 0.6685, 0.8428, 0.5952], ["Ga", 0.4894, 0.9937, 0.5943], ["Ga", 0.6631, 0.3402, 0.5999], ["Ga", 0.8356, 0.6749, 0.5976], ["Ga", 0.8338, 0.1754, 0.5953], ["N", 0.164, 0.6757, 0.5859], ["N", 0.3294, 0.0027, 0.5826], ["N", 0.1665, 0.1741, 0.5843], ["N", 0.3391, 0.5128, 0.5876], ["N", 0.5043, 0.8363, 0.5806], ["N", 0.5013, 0.3411, 0.5843], ["N", 0.6667, 0.6735, 0.5851], ["N", 0.8282, 0.0092, 0.5813], ["N", 0.66, 0.1702, 0.5858], ["N", 0.8291, 0.5029, 0.5847], ["N", 0.9977, 0.8404, 0.582], ["N", 0.9997, 0.3394, 0.5827], ["Ga", 0.1661, 0.6683, 0.5432], ["Ga", 0.3315, 0.9994, 0.5416], ["Ga", 0.1664, 0.1677, 0.5424], ["Ga", 0.3354, 0.5024, 0.5439], ["Ga", 0.5007, 0.8329, 0.5404], ["Ga", 0.5011, 0.3351, 0.5426], ["Ga", 0.6665, 0.667, 0.5429], ["Ga", 0.8326, 0.0007, 0.5408], ["Ga", 0.6658, 0.1677, 0.5426], ["Ga", 0.8326, 0.5003, 0.5428], ["Ga", 0.0, 0.8337, 0.5418], ["Ga", 0.0005, 0.3342, 0.5418], ["N", 0.0, 0.5, 0.5286], ["N", 0.1667, 0.8333, 0.5286], ["N", 0.0, 0.0, 0.5286], ["N", 0.1667, 0.3333, 0.5286], ["N", 0.3333, 0.6667, 0.5286], ["N", 0.3333, 0.1667, 0.5286], ["N", 0.5, 0.5, 0.5286], ["N", 0.6667, 0.8333, 0.5286], ["N", 0.5, 0.0, 0.5286], ["N", 0.6667, 0.3333, 0.5286], ["N", 0.8333, 0.6667, 0.5286], ["N", 0.8333, 0.1667, 0.5286], ["Ga", 0.0, 0.5, 0.4869], ["Ga", 0.1667, 0.8333, 0.4869], ["Ga", 0.0, 0.0, 0.4869], ["Ga", 0.1667, 0.3333, 0.4869], ["Ga", 0.3333, 0.6667, 0.4869], ["Ga", 0.3333, 0.1667, 0.4869], ["Ga", 0.5, 0.5, 0.4869], ["Ga", 0.6667, 0.8333, 0.4869], ["Ga", 0.5, 0.0, 0.4869], ["Ga", 0.6667, 0.3333, 0.4869], ["Ga", 0.8333, 0.6667, 0.4869], ["Ga", 0.8333, 0.1667, 0.4869], ["N", 0.1667, 0.6667, 0.4733], ["N", 0.3333, 1.0, 0.4733], ["N", 0.1667, 0.1667, 0.4733], ["N", 0.3333, 0.5, 0.4733], ["N", 0.5, 0.8333, 0.4733], ["N", 0.5, 0.3333, 0.4733], ["N", 0.6667, 0.6667, 0.4733], ["N", 0.8333, 1.0, 0.4733], ["N", 0.6667, 0.1667, 0.4733], ["N", 0.8333, 0.5, 0.4733], ["N", 0.0, 0.8333, 0.4733], ["N", 1.0, 0.3333, 0.4733], ["Ga", 0.1667, 0.6667, 0.4316], ["Ga", 0.3333, 1.0, 0.4316], ["Ga", 0.1667, 0.1667, 0.4316], ["Ga", 0.3333, 0.5, 0.4316], ["Ga", 0.5, 0.8333, 0.4316], ["Ga", 0.5, 0.3333, 0.4316], ["Ga", 0.6667, 0.6667, 0.4316], ["Ga", 0.8333, 1.0, 0.4316], ["Ga", 0.6667, 0.1667, 0.4316], ["Ga", 0.8333, 0.5, 0.4316], ["Ga", 0.0, 0.8333, 0.4316], ["Ga", 1.0, 0.3333, 0.4316], ["N", 0.0, 0.5, 0.418], ["N", 0.1667, 0.8333, 0.418], ["N", 0.0, 0.0, 0.418], ["N", 0.1667, 0.3333, 0.418], ["N", 0.3333, 0.6667, 0.418], ["N", 0.3333, 0.1667, 0.418], ["N", 0.5, 0.5, 0.418], ["N", 0.6667, 0.8333, 0.418], ["N", 0.5, 0.0, 0.418], ["N", 0.6667, 0.3333, 0.418], ["N", 0.8333, 0.6667, 0.418], ["N", 0.8333, 0.1667, 0.418], ["Ga", 0.0, 0.5, 0.3763], ["Ga", 0.1667, 0.8333, 0.3763], ["Ga", 0.0, 0.0, 0.3763], ["Ga", 0.1667, 0.3333, 0.3763], ["Ga", 0.3333, 0.6667, 0.3763], ["Ga", 0.3333, 0.1667, 0.3763], ["Ga", 0.5, 0.5, 0.3763], ["Ga", 0.6667, 0.8333, 0.3763], ["Ga", 0.5, 0.0, 0.3763], ["Ga", 0.6667, 0.3333, 0.3763], ["Ga", 0.8333, 0.6667, 0.3763], ["Ga", 0.8333, 0.1667, 0.3763], ["N", 0.1667, 0.6667, 0.3627], ["N", 0.3333, 1.0, 0.3627], ["N", 0.1667, 0.1667, 0.3627], ["N", 0.3333, 0.5, 0.3627], ["N", 0.5, 0.8333, 0.3627], ["N", 0.5, 0.3333, 0.3627], ["N", 0.6667, 0.6667, 0.3627], ["N", 0.8333, 1.0, 0.3627], ["N", 0.6667, 0.1667, 0.3627], ["N", 0.8333, 0.5, 0.3627], ["N", 0.0, 0.8333, 0.3627], ["N", 1.0, 0.3333, 0.3627], ["H", 0.3333, 1.0, 0.3409], ["H", 0.1667, 0.1667, 0.3409], ["H", 0.3333, 0.5, 0.3409], ["H", 0.5, 0.8333, 0.3409], ["H", 0.6667, 0.6667, 0.3409], ["H", 0.6667, 0.1667, 0.3409], ["H", 0.8333, 0.5, 0.3409], ["H", 0.0, 0.8333, 0.3409], ["H", 1.0, 0.3333, 0.3409], ["Ga", 0.9999, 0.4911, 0.0019], ["Ga", 0.1743, 0.827, 0.0025], ["Ga", 0.0004, 0.9943, 0.9998], ["Ga", 0.1601, 0.3163, 0.0012], ["Ga", 0.3358, 0.6508, 0.0005], ["Ga", 0.3399, 0.1677, 0.9968], ["Ga", 0.5054, 0.4987, 0.0013], ["Ga", 0.6762, 0.8489, 0.0002], ["Ga", 0.5048, 0.9858, 0.9976], ["Ga", 0.6738, 0.3367, 0.9971], ["Ga", 0.8422, 0.665, 0.0003], ["Ga", 0.8206, 0.1512, 0.0016], ["N", 0.1715, 0.6602, 0.0139], ["N", 0.3398, 0.9983, 0.0113], ["N", 0.1709, 0.1544, 0.0142], ["N", 0.3301, 0.4841, 0.0146], ["N", 0.4987, 0.8203, 0.0146], ["N", 0.5055, 0.332, 0.0128], ["N", 0.6764, 0.6738, 0.0115], ["N", 0.8437, 0.0001, 0.0163], ["N", 0.6614, 0.1673, 0.0136], ["N", 0.8367, 0.5, 0.0145], ["N", 0.0087, 0.8301, 0.0135], ["N", 0.9946, 0.3212, 0.0135], ["Ga", 0.1675, 0.6658, 0.0556], ["Ga", 0.3354, 0.0016, 0.0541], ["Ga", 0.1675, 0.1644, 0.0551], ["Ga", 0.3327, 0.4978, 0.0555], ["Ga", 0.4999, 0.8322, 0.0553], ["Ga", 0.5008, 0.3322, 0.0543], ["Ga", 0.6684, 0.6687, 0.0544], ["Ga", 0.8348, 0.0002, 0.0565], ["Ga", 0.6652, 0.1675, 0.0547], ["Ga", 0.8325, 0.4993, 0.0553], ["Ga", 0.0009, 0.8335, 0.0553], ["Ga", 0.999, 0.331, 0.0552], ["N", 0.0, 0.5, 0.0689], ["N", 0.1667, 0.8333, 0.0689], ["N", 0.0, 0.0, 0.0689], ["N", 0.1667, 0.3333, 0.0689], ["N", 0.3333, 0.6667, 0.0689], ["N", 0.3333, 0.1667, 0.0689], ["N", 0.5, 0.5, 0.0689], ["N", 0.6667, 0.8333, 0.0689], ["N", 0.5, 0.0, 0.0689], ["N", 0.6667, 0.3333, 0.0689], ["N", 0.8333, 0.6667, 0.0689], ["N", 0.8333, 0.1667, 0.0689], ["Ga", 0.0, 0.5, 0.1106], ["Ga", 0.1667, 0.8333, 0.1106], ["Ga", 0.0, 0.0, 0.1106], ["Ga", 0.1667, 0.3333, 0.1106], ["Ga", 0.3333, 0.6667, 0.1106], ["Ga", 0.3333, 0.1667, 0.1106], ["Ga", 0.5, 0.5, 0.1106], ["Ga", 0.6667, 0.8333, 0.1106], ["Ga", 0.5, 0.0, 0.1106], ["Ga", 0.6667, 0.3333, 0.1106], ["Ga", 0.8333, 0.6667, 0.1106], ["Ga", 0.8333, 0.1667, 0.1106], ["N", 0.1667, 0.6667, 0.1243], ["N", 0.3333, 1.0, 0.1243], ["N", 0.1667, 0.1667, 0.1243], ["N", 0.3333, 0.5, 0.1243], ["N", 0.5, 0.8333, 0.1243], ["N", 0.5, 0.3333, 0.1243], ["N", 0.6667, 0.6667, 0.1243], ["N", 0.8333, 1.0, 0.1243], ["N", 0.6667, 0.1667, 0.1243], ["N", 0.8333, 0.5, 0.1243], ["N", 0.0, 0.8333, 0.1243], ["N", 1.0, 0.3333, 0.1243], ["Ga", 0.1667, 0.6667, 0.1659], ["Ga", 0.3333, 1.0, 0.1659], ["Ga", 0.1667, 0.1667, 0.1659], ["Ga", 0.3333, 0.5, 0.1659], ["Ga", 0.5, 0.8333, 0.1659], ["Ga", 0.5, 0.3333, 0.1659], ["Ga", 0.6667, 0.6667, 0.1659], ["Ga", 0.8333, 1.0, 0.1659], ["Ga", 0.6667, 0.1667, 0.1659], ["Ga", 0.8333, 0.5, 0.1659], ["Ga", 0.0, 0.8333, 0.1659], ["Ga", 1.0, 0.3333, 0.1659], ["N", 0.0, 0.5, 0.1796], ["N", 0.1667, 0.8333, 0.1796], ["N", 0.0, 0.0, 0.1796], ["N", 0.1667, 0.3333, 0.1796], ["N", 0.3333, 0.6667, 0.1796], ["N", 0.3333, 0.1667, 0.1796], ["N", 0.5, 0.5, 0.1796], ["N", 0.6667, 0.8333, 0.1796], ["N", 0.5, 0.0, 0.1796], ["N", 0.6667, 0.3333, 0.1796], ["N", 0.8333, 0.6667, 0.1796], ["N", 0.8333, 0.1667, 0.1796], ["Ga", 0.0, 0.5, 0.2212], ["Ga", 0.1667, 0.8333, 0.2212], ["Ga", 0.0, 0.0, 0.2212], ["Ga", 0.1667, 0.3333, 0.2212], ["Ga", 0.3333, 0.6667, 0.2212], ["Ga", 0.3333, 0.1667, 0.2212], ["Ga", 0.5, 0.5, 0.2212], ["Ga", 0.6667, 0.8333, 0.2212], ["Ga", 0.5, 0.0, 0.2212], ["Ga", 0.6667, 0.3333, 0.2212], ["Ga", 0.8333, 0.6667, 0.2212], ["Ga", 0.8333, 0.1667, 0.2212], ["N", 0.1667, 0.6667, 0.2349], ["N", 0.3333, 1.0, 0.2349], ["N", 0.1667, 0.1667, 0.2349], ["N", 0.3333, 0.5, 0.2349], ["N", 0.5, 0.8333, 0.2349], ["N", 0.5, 0.3333, 0.2349], ["N", 0.6667, 0.6667, 0.2349], ["N", 0.8333, 1.0, 0.2349], ["N", 0.6667, 0.1667, 0.2349], ["N", 0.8333, 0.5, 0.2349], ["N", 0.0, 0.8333, 0.2349], ["N", 1.0, 0.3333, 0.2349], ["H", 0.3333, 1.0, 0.2566], ["H", 0.1667, 0.1667, 0.2566], ["H", 0.3333, 0.5, 0.2566], ["H", 0.5, 0.8333, 0.2566], ["H", 0.6667, 0.6667, 0.2566], ["H", 0.6667, 0.1667, 0.2566], ["H", 0.8333, 0.5, 0.2566], ["H", 0.0, 0.8333, 0.2566], ["H", 1.0, 0.3333, 0.2566], ["O", 0.8645, 0.6994, 0.6356], ["O", 0.5664, 0.0313, 0.7693], ["O", 0.6796, 0.3142, 0.7772], ["O", 0.7401, 0.5403, 0.6845], ["O", 0.9682, 0.4546, 0.859], ["N", 0.1363, 0.8986, 0.6372], ["Al", 0.332, 0.4436, 0.8906], ["O", 0.3364, 0.0278, 0.8365], ["O", 0.9901, 0.4829, 0.9638], ["O", 0.0432, 0.8709, 0.92], ["O", 0.4193, 0.8891, 0.9615], ["Si", 0.28, 0.6772, 0.8788], ["O", 0.8264, 0.1623, 0.6361], ["O", 0.7289, 0.7819, 0.78], ["O", 0.6427, 0.0333, 0.7173], ["O", 0.7333, 0.6021, 0.7394], ["O", 0.1659, 0.1338, 0.8251], ["O", 0.321, 0.0514, 0.9079], ["O", 0.5092, 0.5173, 0.9629], ["Si", 0.5073, 0.9719, 0.7383], ["O", 0.7995, 0.2767, 0.69], ["Si", 0.2537, 0.0443, 0.6536], ["O", 0.1376, 0.7341, 0.7641], ["O", 0.3617, 0.167, 0.6338], ["N", 0.9291, 0.9752, 0.6328], ["O", 0.0501, 0.2886, 0.8308], ["O", 0.602, 0.5094, 0.7868], ["N", 0.2189, 0.4969, 0.8739], ["O", 0.908, 0.6827, 0.9597], ["Si", 0.5273, 0.3464, 0.8788], ["Al", 0.0788, 0.9237, 0.7075], ["O", 0.4942, 0.3218, 0.6827], ["Si", 0.7583, 0.8428, 0.8128], ["O", 0.763, 0.7238, 0.832], ["Si", 0.8278, 0.5901, 0.7149], ["Al", 0.1639, 0.8799, 0.781], ["O", 0.7538, 0.2755, 0.8976], ["Si", 0.1039, 0.4529, 0.6513], ["O", 0.7568, 0.4807, 0.8229], ["O", 0.6869, 0.0083, 0.9762], ["Si", 0.2934, 0.6825, 0.6854], ["Si", 0.3465, 0.2408, 0.6999], ["O", 0.2897, 0.3879, 0.9278], ["O", 0.3225, 0.0415, 0.7791], ["Si", 0.9436, 0.1882, 0.7575], ["O", 0.1136, 0.2367, 0.9653], ["Si", 0.214, 0.2257, 0.9423], ["N", 0.2427, 0.0692, 0.6874], ["Si", 0.9973, 0.6062, 0.9449], ["O", 0.5466, 0.3205, 0.9134], ["Si", 0.3111, 0.7464, 0.9451], ["O", 0.8703, 0.0431, 0.738], ["Si", 0.644, 0.6289, 0.7637], ["O", 0.8946, 0.9995, 0.8159], ["O", 0.6129, 0.1342, 0.8185], ["O", 0.2452, 0.608, 0.6536], ["Si", 0.6175, 0.4365, 0.6625], ["O", 0.765, 0.7411, 0.9225], ["O", 0.4898, 0.2823, 0.8142], ["O", 0.5497, 0.115, 0.9386], ["O", 0.3709, 0.2353, 0.734], ["O", 0.6754, 0.0394, 0.868], ["Si", 0.1765, 0.9991, 0.8359], ["O", 0.5605, 0.5028, 0.6388], ["Al", 0.4873, 0.7016, 0.727], ["O", 0.5673, 0.0688, 0.655], ["Si", 0.0387, 0.1534, 0.8138], ["Si", 0.5152, 0.9078, 0.651], ["O", 0.1499, 0.7031, 0.875], ["O", 0.9747, 0.7451, 0.7179], ["O", 0.1589, 0.7392, 0.9514], ["Si", 0.929, 0.3719, 0.7102], ["O", 0.4815, 0.5916, 0.9113], ["O", 0.5423, 0.2254, 0.8637], ["Si", 0.1578, 0.0056, 0.9017], ["O", 0.3246, 0.5808, 0.7066], ["O", 0.0673, 0.4182, 0.6853], ["O", 0.9586, 0.8845, 0.6807], ["O", 0.3981, 0.8549, 0.6258], ["Si", 0.7666, 0.5937, 0.8462], ["O", 0.1435, 0.3468, 0.6365], ["Si", 0.7477, 0.9717, 0.7141], ["O", 0.9097, 0.6575, 0.8632], ["Si", 0.404, 0.5401, 0.9442], ["O", 0.7074, 0.3765, 0.9599], ["O", 0.9815, 0.4659, 0.6358], ["O", 0.4964, 0.5933, 0.7508], ["Si", 0.0502, 0.3671, 0.8608], ["O", 0.3771, 0.3328, 0.8753], ["O", 0.4209, 0.7866, 0.8611], ["Al", 0.1819, 0.3985, 0.7118], ["O", 0.1888, 0.7202, 0.7003], ["Al", 0.744, 0.375, 0.9243], ["O", 0.6588, 0.8049, 0.7139], ["O", 0.4255, 0.8065, 0.7387], ["Al", 0.0796, 0.6723, 0.7311], ["N", 0.9166, 0.5046, 0.7228], ["O", 0.6294, 0.8579, 0.8257], ["O", 0.5826, 0.8215, 0.9349], ["Si", 0.6345, 0.397, 0.7996], ["O", 0.8282, 0.1934, 0.7784], ["N", 0.3361, 0.1859, 0.9558], ["Si", 0.985, 0.5843, 0.879], ["O", 0.3264, 0.7308, 0.9116], ["O", 0.4077, 0.0293, 0.7271], ["O", 0.954, 0.2306, 0.8808], ["Al", 0.6183, 0.9958, 0.9412], ["Si", 0.6316, 0.7516, 0.9117], ["O", 0.6779, 0.3469, 0.6417], ["O", 0.1389, 0.1335, 0.9142], ["Si", 0.6747, 0.1688, 0.7861], ["Si", 0.8202, 0.0167, 0.6487], ["O", 0.1484, 0.9795, 0.7417], ["Si", 0.4389, 0.1618, 0.9305], ["O", 0.0903, 0.8734, 0.8137], ["N", 0.321, 0.6125, 0.9606], ["O", 0.7691, 0.0699, 0.9202], ["Si", 0.5924, 0.8767, 0.8583], ["O", 0.1207, 0.9727, 0.8687], ["O", 0.8166, 0.0271, 0.6822], ["O", 0.4495, 0.8118, 0.6783], ["O", 0.6514, 0.7991, 0.8792], ["O", 0.6519, 0.8942, 0.6373], ["Si", 0.3196, 0.0803, 0.7466], ["Si", 0.4911, 0.1585, 0.8325], ["Si", 0.9657, 0.8538, 0.6481], ["O", 0.0572, 0.1892, 0.7795], ["N", 0.0188, 0.3212, 0.733], ["O", 0.9158, 0.92, 0.9646], ["O", 0.643, 0.5045, 0.8697], ["Si", 0.7893, 0.1549, 0.8914], ["Al", 0.7246, 0.2257, 0.6579], ["O", 0.2551, 0.3141, 0.6961], ["Si", 0.9085, 0.814, 0.9405], ["N", 0.9227, 0.544, 0.9133]]}, "definitions": "The barrier for holes is the channel's valence edge less the insulator's, and that for electrons is the insulator's conduction edge less the channel's. By our own rule, the glass's valence edge passes over one filled level for every 20 anions, which in oxides usually puts it 0.2 to 0.7 eV under the highest, and with nitrogen can put it further. Its conduction edge passes over up to as many empty levels that are spread over fewer than ten atoms.", "run_times": ["r²SCAN and HSE06 on the channel's crystal (4 atoms): 11 s on 16 vCPUs (Intel Xeon).", "melt, quench and vibrations of the glass with PET-MAD, 6 runs (118 atoms): 1,769 to 3,896 s each on 4 vCPUs (AMD EPYC).", "r²SCAN relaxation of the glass in the DFT code, 6 runs (118 atoms): 90 to 330 s each on 16 vCPUs (AMD EPYC, Intel Xeon).", "levels of the glass in the DFT code, once with HSE06 and twice with dielectric-dependent PBE0, 6 runs (118 atoms): 316 to 517 s each on 16 vCPUs (AMD EPYC, Intel Xeon).", "melt and quench of the insulator on the channel with PET-MAD, 10 runs (303 atoms): 811 to 2,519 s each on 16 vCPUs (AMD EPYC, Intel Xeon).", "r²SCAN relaxation of the stack in the DFT code, 10 runs (393 atoms): 406 to 1,847 s each on 16 vCPUs (AMD EPYC, Intel Xeon)."]}